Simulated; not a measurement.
{"formula": "CuAsF6", "space_group": "P-31c", "property": "band gap", "method": {"name": "HSE06, without phonons or spin–orbit coupling, but for the values that name the coupling", "program": "dft", "known_error": "In our tests on 80 compounds of Cu or Ag, HSE06 missed the measured gap by 0.35 eV on average, and was usually too narrow."}, "notes": ["The change that spin–orbit coupling makes to the gap is from HSE06 made self-consistent with it."], "structure": {"cell": {"a": 4.984, "c": 9.386}, "sites": [["Cu", "2c", "1/3", "2/3", 0.25], ["As", "2b", 0, 0, 0], ["F", "12i", 0.0217, 0.2992, 0.1092]], "relaxed_in": "r²SCAN", "starting_structure": "a calculated one from the Alexandria database"}, "values": {"band_gap_eV": 1.59, "gap_type": "direct", "valence_top_at": "Γ", "conduction_bottom_at": "Γ", "least_direct_gap_eV": 1.59, "band_gap_with_spin_orbit_eV": 1.55, "least_direct_gap_with_spin_orbit_eV": 1.55}, "ground_state": {"method": "r²SCAN", "program": "dft", "energy_above_hull_meV_per_atom": 96, "band_gap_eV": 0.15, "magnetic_order": "none"}, "run_times": {"this_property": ["HSE06 single point with band energies (16 atoms, 75 k-points, bands at 3 k-points): 26 s on 16 vCPUs (AMD EPYC).", "r²SCAN+SOC single point with band energies (16 atoms, 75 k-points, with a search for the band edges over many further k-points): 12 s on 16 vCPUs (Intel Xeon).", "HSE06+SOC single point (16 atoms, 75 k-points): 95 s on 16 vCPUs (AMD EPYC).", "Together these used 35 vCPU-minutes."]}}